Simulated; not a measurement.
{"formula": "BaAu2InGe", "space_group": "P4/nmm", "property": "optical response and colour of a metal", "method": {"name": "r²SCAN", "program": "dft", "known_error": "In our tests on 21 metals, its reflectance near 633 nm missed the measured one by 4 percentage points in the median, but by 19 to 28 in copper, TiN and AuAl₂, and in an earlier test by 38 in VN."}, "notes": ["The spectrum is that of independent particles, without local fields or spin–orbit coupling. The free electrons' damping isn't calculated, but taken as 0.1 eV. The transitions between bands are smeared by 0.1 eV, and their lifetimes, which would smooth peaks and dips, are left out.", "A reflectance is a flat surface's at normal incidence, and the colour is that of its mirror reflection in daylight. They and ε are means over polarisations. The film is free-standing and has that mean ε, and the sunlight is AM1.5G. The sphere is far smaller than the wavelength, and a value for a range is a mean over photon energy. The dip is the lowest clear local minimum from 390 to 750 nm, and its place is only rough.", "r²SCAN puts the filled d bands of Au too high, so any transitions from them begin too low, in a true metal by some tenths of an eV.", "The lowest plasmon is taken as the first energy at which ε₁ rises through zero with an ε₂ under 2, or under 5 if that zero is sharp. The strongest peak of energy loss can lie far higher. Over 8 eV ε₁ often grazes zero, so the plasmon can be many eV wide, and another zero could have counted. Its energy hasn't been tested against measurement."], "values": {"unscreened_plasma_energy_of_free_electrons_eV": 4.65, "least_unscreened_plasma_energy_over_polarisations_eV": 4.24, "polarisation_of_plasmon_and_onset": "across c", "lowest_plasmon_eV": 11.27, "interband_onset_eV": null, "reflectance_percent": {"450 nm": 48, "550 nm": 56, "633 nm": 58, "650 nm": 57}, "permittivity_at_633_nm": {"ε1": -2.2, "ε2": 19}, "dip_in_reflectance": {"wavelength_nm": 720, "reflectance_percent": 55}, "interband_ε2": {"0.5 eV": 52, "0.75 eV": 33, "1 eV": 22, "1.25 eV": 16, "1.5 eV": 16, "2 eV": 19, "3 eV": 10, "5 eV": 6.7}, "plasmonic_quality_−ε1/ε2_at_633_nm": 0.11, "colour_CIELAB": {"L*": 80, "a*": 0, "b*": 8, "C*": 8}, "sunlight_absorbed_by_an_opaque_piece_percent": 40, "daylight_through_a_10_nm_film_percent": 28, "width_of_hyperbolic_range_eV": 0.0, "absorption_of_a_small_sphere_in_water_um2_per_um3": {"400 to 700 nm": 21, "700 to 1350 nm": 6.7}, "mean_interband_ε2_from_800_to_2500_nm": 25}, "structure": {"origin_choice": 2, "cell": {"a": 4.678, "c": 11.082}, "sites": [["Ba", "2c", 0.25, 0.25, 0.2338], ["Au", "2a", 0.75, 0.25, 0], ["Au", "2c", 0.25, 0.25, 0.6457], ["In", "2b", 0.75, 0.25, 0.5], ["Ge", "2c", 0.25, 0.25, 0.8803]], "relaxed_in": "r²SCAN", "starting_structure": "a calculated one from the Open Quantum Materials Database"}, "ground_state": {"method": "r²SCAN", "program": "dft", "energy_above_hull_meV_per_atom": 1, "magnetic_order": "none"}, "notes_on_the_results": {"notes": ["The free electrons' plasma energy is 4.65 eV (4.8 across c and 4.2 along c). The plasmon is given for light polarised across c, where the crystal conducts best. That polarisation's ε₁ first rises through zero at 1.33 eV, but with an ε₂ of 17 that is too damped to count as a plasmon. The lowest zero that is sharp, or has little loss, is the plasmon at 11.27 eV.", "For light polarised across c, the ε₂ of the transitions between bands is already over 1 at 0.3 eV, the lowest energy that is looked at, so no onset is given. A clear window, in which it stays under 1 just above the plasmon, is looked for only where the plasmon lies under 5 eV.", "At 633 nm, by axis, ε is 0.30 + 24i across c and −7.2 + 11i along c. Depending on the polarisation, it reflects 56% across c and 61% along c, a contrast of 5 points.", "The absorption of a small sphere of it in water has no strong, clear peak between 0.5 and 5 eV, but rises to 64 μm² per μm³ by 5 eV. The sphere's plasmon needs ε₁ near −3.5 and a small ε₂.", "From 3.55 eV to 4.61 eV, ε₁ is negative for one polarisation and positive for another, and that is the widest of several such stretches. But to count as hyperbolic it has to be larger in size than ε₂ in both, and no such range is 0.05 eV wide. Within that stretch it comes nearest at 4.04 eV, where ε is −2.0 + 5.6i across c and 1.0 + 7.7i along c."]}, "run_times": {"this_property": ["r²SCAN single point with independent-particle optics (10 atoms, 256 k-points, 128-point k-mesh for the optics, 156 bands, k·p interpolation between the k-points): 1.8 min on 4 vCPUs (AMD EPYC)."]}}